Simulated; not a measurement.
{"formula": "CdCO3", "space_group": "R-3c", "property": "the elastic constants, and the bulk, shear and Young's moduli", "method": {"name": "small strains, starting from the crystal as relaxed in r²SCAN+D3", "program": "our DFT code", "run_in": "r²SCAN+D3", "as_run": ["Our DFT code strained the relaxed crystal, in r²SCAN+D3."], "by_quantity": ["bulk modulus: r²SCAN+D3, Hill's mean"], "in_general": "The cell is strained slightly along each independent direction, its atoms are relaxed, and the elastic constants are read from the stresses, in the ground state's own method and magnetic order. The moduli are Hill's means for a dense polycrystal at 0 K. They say how a perfect crystal gives at first, and nothing of when it yields or breaks. Our DFT code, VASP or ABINIT gives the forces and stresses, and our own scripts fit the constants to them. Outside our DFT code they also relax the atoms, and they correct VASP's stress for its cutoff."}, "notes": ["Our DFT code strained the relaxed crystal, in r²SCAN+D3."], "values": {"bulk_modulus_in_GPa": 110, "shear_modulus_in_GPa": 37, "Young's_modulus_in_GPa": 99}, "structure": {"cell": {"a": 4.941, "c": 16.173}, "sites": [["Cd", "6b", 0, 0, 0], ["C", "6a", 0, 0, 0.25], ["O", "18e", 0.2602, 0, 0.25]], "relaxed_in": "r²SCAN+D3", "starting_structure": "a measured one from the Crystallography Open Database"}, "notes_on_the_results": {"notes": ["Elastic constants in GPa (atoms relaxed under strains of about 1%, x along a and y in the plane of a and b): C₁₁ = 200, C₁₂ = 106, C₁₃ = 85.1, C₃₃ = 109, C₄₄ = 37.9, C₁₄ = 17.3.", "A polycrystal, by Hill's mean: bulk modulus 110 GPa, shear modulus 36.6 GPa, Young's modulus 98.9 GPa, Poisson's ratio 0.35."]}, "run_times": {"this_calculation": ["Our DFT code, r²SCAN+D3 relaxation in a fixed cell for the elastic constants, 4 runs (10 atoms, 196 k-points, 5 steps): 9 to 18 s each on 16 vCPUs (AMD EPYC), summing to 51 s.", "Our DFT code, r²SCAN+D3 relaxation in a fixed cell for the elastic constants (10 atoms, 196 k-points, 2 steps): 12 s on 4 vCPUs (AMD EPYC).", "Together these used 14 vCPU-minutes."]}}